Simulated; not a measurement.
{"formula": "GaAl", "space_group": "C2/m", "property": "Bader charges", "method": {"name": "r²SCAN, with Bader's analysis of the density", "program": "our DFT code", "known_error": "In our tests on over 100 crystals, our DFT code's and VASP's mean charges of an element differed by 0.01 e in the median, and by about 0.3 e at most, in perchlorates, where our DFT code's match a calculation with all the electrons."}, "notes": ["A Bader charge is not an oxidation state: in a salt it's usually smaller, and in an alloy it also counts how the atoms share the space.", "Our own script averages the atoms' charges, and gives any maximum of the density on a bond between two like atoms of a non-metal or metalloid to those atoms.", "Electrons between the atoms, as in an electride, count as an atom's unless the density has a maximum there."], "structure": {"cell": {"a": 4.954, "b": 2.903, "c": 4.882, "beta": 109.35}, "sites": [["Ga", "2a", 0, 0, 0], ["Al", "2d", 0, 0.5, 0.5]], "relaxed_in": "r²SCAN", "starting_structure": "a calculated one from the Alexandria database"}, "values": {"mean_charges_e": {"Ga": -0.43, "Al": 0.43}, "mean_basin_volumes_Å3": {"Ga": 18.5, "Al": 14.6}}, "ground_state": {"method": "r²SCAN", "program": "our DFT code", "energy_above_hull_meV_per_atom": 92, "magnetic_order": "none"}, "notes_on_the_results": {"notes": ["The remaining notes are on the crystal's structure and ground state.", "The crystal's structure is within 0.1 Å of space group R-3m.", "The crystal's relaxation began in space group P-1 with 2 atoms in the primitive cell, and ended within 0.03 Å of the higher symmetry of space group C2/m."]}, "run_times": {"this_property": ["Our DFT code, r²SCAN single point with Bader charges (2 atoms, 6,072 k-points): 10 s on 16 vCPUs (AMD EPYC)."]}}